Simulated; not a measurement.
{"step": "a step that breaks Hf143–F238 and O158–Hf215 and forms Si4–F238, which the search gave in place of Si• + HF → Si–F + H", "site": "a dangling bond on Si, backed by two Si and one O", "place": "0.6 Å into the Si from interface 2, the lower (001) face of Si under HfO₂", "stack": "HfO₂ on Si(001)", "model": "The clean cell has 237 atoms and is 10.9 × 10.9 Å in the plane. It repeats 17 Å of Si and 14 Å of amorphous HfO₂, with no vacuum. The cell is a periodic stack of 17 Å of Si(001), at its own r²SCAN lattice in the plane, and 14 Å of amorphous HfO₂, of about 10.0 g/cm³. The channel's two faces have 24 Si–O and 4 Si–H bonds, and 2 Si–Si between their own atoms. The film has just enough oxygen to close every shell. The learned potentials NEP89 and PET-MAD melted the film and cooled it over about 160 ps, with restraints that kept the faces' chosen bonds, the layers and a small dipole, and kept it from crystallising. It was chosen from several such quenches for a clean gap and a weak field in the channel, in r²SCAN. r²SCAN made and undid 24 defects in it, to let it settle, and relaxed its atoms and its period. A real interface has many local structures, and this is only one model.", "method": "Plane-wave PAW DFT in our DFT code, with waves that fade out about a cutoff of 510 eV and end at 561, the one k-point (¼, ¼, ¼) and 0.01 eV of Gaussian smearing. A model of springs sketched routes for this step, with its possible partners and the sides from which they meet. PET-MAD and another learned potential followed those, and proposed 6 routes. The meta-GGA r²SCAN took a single point at each one's top, and relaxed the ends of each, with all atoms free in a fixed lattice. It ran a climbing-image nudged elastic band of five inner images on 2 of them, and the one with about the lowest top is given, with a preference for the named bonds and for low ends. The screened hybrid HSE06 then relaxed that route's ends and band again. The values in the double range-separated hybrid HISS and the long-range corrected hybrid LC-ωPBE are single points on HSE06's structures. The values in r²SCAN+rVV10 and the GGA RPBE are single points on r²SCAN's structures. The periodic images of each stage's fitted dipole are removed by this study's own model of layered dielectrics. Every functional's start, top and end were solved with a search for lower electronic states. This is one step at one site of one model, and another mechanism can be lower. The energies have no vibrations, tunnelling or temperature.", "known_errors": "Against 10 measured activation energies of H₂'s reaction with dangling bonds and of the H's loss, with zero-point terms, HSE06 was 0.35 eV off on average (16% of their size). That missed our marks, but beat predicting no change between like cases. The others' mean misses were: HISS 0.36 eV (17%), r²SCAN 0.39 eV (18%). At the Si and Ge of a channel, its barriers counted from H₂ in the gas were on average 0.33 eV too low (21%), and its energies to free an H atom 0.48 eV too high (18%). Some of the measured barriers count from H₂ dissolved in the oxide, which could move that first error by 0.1 eV (6%) either way. Those are all in Si, SiGe, SiC or SiO₂, and no other material's, passivant's or step's energy was checked. In 162 cases drawn at random, a wider search from another seed found a top over 0.1 eV lower in r²SCAN for 11, by up to 1.05 eV (65% of its barrier). In 124 cases, VASP's r²SCAN barrier on the same structures differed by 0.01 eV on average (0.9%). A site alone was relaxed once from the clean stack's structure, with no search for lower forms. ", "notes": ["The path was begun for the named step, so a more direct one between these ends can be much lower.", "In HSE06 and r²SCAN the step between the relaxed ends differs from its name, as F238–H239 is parted at both ends.", "In HSE06 and r²SCAN the H that is given off ends bonded to O125, and not as a free atom.", "In r²SCAN another route's start, with the reactants placed otherwise, lies 0.57 eV under this one's, so the barrier from there is that much higher.", "The two paths differ in whether O158–Hf215 and O128–Hf215 change, so some of the functionals' spread may come from that.", "In HSE06, HISS, r²SCAN, r²SCAN+rVV10 and RPBE the end has an electron in the stack's own bands, or on atoms further from the site. Its energy then may depend on this thin cell, so no barrier or reaction energy uses it.", "In LC-ωPBE the end has spin or a change of bonds elsewhere in the stack. Its energy then depends on this thin cell, so no barrier or reaction energy uses it."], "conventions": "The reaction energy is the end's less the start's. Each is this route's own local minimum, with the reactants or the products side by side, and their lowest form can lie well under it. Atoms keep their numbers in the clean stack, but for added ones and the site's own H, which follow those, and z runs across the layers. Each near atom is given in one periodic image, so a bond may cross the cell's edge. An IAO charge is an atom's charge in our DFT code's intrinsic atomic orbitals.", "bonds_in_HSE06": {"broken": ["Hf143–F238", "O158–Hf215"], "formed": ["Si4–F238"]}, "barrier_eV": {"HSE06": 0.49, "HISS": 0.55, "LC-ωPBE": 0.6, "r²SCAN": 0.53, "r²SCAN+rVV10": 0.53, "RPBE": 0.47}, "eV over the neutral dangling bond alone and HF in the gas": {"start": {"HSE06": -0.41, "HISS": -0.51, "LC-ωPBE": -0.53, "r²SCAN": -0.66, "r²SCAN+rVV10": -0.84, "RPBE": -0.02}, "top": {"HSE06": 0.07, "HISS": 0.04, "LC-ωPBE": 0.07, "r²SCAN": -0.13, "r²SCAN+rVV10": -0.31, "RPBE": 0.45}}, "eV over the neutral passivated site alone and a free H atom": {"start": {"HSE06": -0.2, "HISS": -0.16, "LC-ωPBE": -0.14, "r²SCAN": -0.35, "r²SCAN+rVV10": -0.45, "RPBE": -0.14}, "top": {"HSE06": 0.28, "HISS": 0.38, "LC-ωPBE": 0.46, "r²SCAN": 0.18, "r²SCAN+rVV10": 0.08, "RPBE": 0.34}}, "reaction_energy_between_the_separated_parts_eV": {"HSE06": -0.21, "HISS": -0.34, "LC-ωPBE": -0.39, "r²SCAN": -0.31, "r²SCAN+rVV10": -0.4, "RPBE": 0.12}, "agreement_of_the_functionals": {"spread_of_the_barrier": "0.13 eV, or 27% of HSE06's barrier"}, "paths": {"HSE06": {"distance_along_it_angstrom": [0.0, 0.77, 1.59, 2.39, 3.3, 4.21, 5.12], "uncorrected_energy_eV": [0.0, 0.04, 0.32, 0.48, 0.35, 0.4, -0.76], "lengths_angstrom": {"Si4–F238": [3.19, 3.23, 2.88, 2.66, 2.77, 2.1, 1.64], "Hf143–F238": [2.1, 2.12, 2.59, 3.06, 3.3, 3.56, 3.94], "O158–Hf215": [2.49, 2.79, 2.68, 2.69, 3.02, 3.12, 3.06], "F238–H239": [1.36, 1.34, 1.02, 1.01, 1.37, 1.68, 2.0]}}, "r²SCAN": {"distance_along_it_angstrom": [0.0, 1.02, 2.11, 2.99, 3.81, 4.69, 5.46], "uncorrected_energy_eV": [0.0, 0.17, 0.53, 0.4, 0.46, -0.57, -0.65], "lengths_angstrom": {"Si4–F238": [3.16, 3.05, 2.68, 2.78, 2.51, 1.66, 1.64], "O128–Hf215": [2.84, 2.74, 2.65, 2.69, 2.34, 2.32, 2.52], "Hf143–F238": [2.1, 2.29, 2.97, 3.26, 3.36, 3.84, 3.86], "F238–H239": [1.37, 1.14, 1.04, 1.34, 1.45, 1.92, 2.03]}}}, "rates": {"about": "Estimates as (kT/h) exp(−barrier/kT), with any zero-point term above, and with no entropy or tunnelling. They are for atoms that already lie as at that end, so the supply of a reactant isn't in them. A barrier under 0.15 eV has none, nor has a path with no top between its ends, or an end that is held or that lies over a dip. The isotope ratio is from the harmonic partition functions of the modes above. An error of 0.1 eV is a factor of 18 at 125 °C, and of 6 at 400 °C.", "forward at 125 °C": {"log10_per_second": {"HSE06": 6.7, "HISS": 6.0, "LC-ωPBE": 5.3, "r²SCAN": 6.2, "r²SCAN+rVV10": 6.2, "RPBE": 7.0}, "spread_in_decades": 1.7}, "forward at 400 °C": {"log10_per_second": {"HSE06": 9.5, "HISS": 9.0, "LC-ωPBE": 8.7, "r²SCAN": 9.2, "r²SCAN+rVV10": 9.2, "RPBE": 9.6}, "spread_in_decades": 0.9}}, "electrons_in_HSE06": {"gap of Si, eV": 1.13, "start": {"iao_charges": {"F238": -0.54, "H239": 0.4, "Si4": 0.54}, "hirshfeld_spins": {"Si4": 0.55}, "localised orbitals over the valence edge of Si": [{"eV": -0.09, "spin": "up", "filling": 1.0, "largest_shares": {"Si4": 0.4, "Si12": 0.09, "Si11": 0.07}}]}, "top": {"iao_charges": {"F238": -0.51, "H239": 0.42, "Si4": 0.56}, "hirshfeld_spins": {"Si4": 0.5}, "localised orbitals over the valence edge of Si": [{"eV": 0.39, "spin": "up", "filling": 1.0, "largest_shares": {"Si4": 0.4, "Si12": 0.08, "Si11": 0.07, "F238": 0.07}}]}, "end": {"iao_charges": {"F238": -0.54, "H239": 0.41, "Si4": 1.09}, "hirshfeld_spins": {"Si80": 0.01, "Si32": 0.01, "Si41": 0.01, "Si44": 0.01}}}, "ends_in_HSE06": {"start": [{"atom": "F238", "bonds_angstrom": {"Hf143": 2.099}}, {"atom": "H239", "bonds_angstrom": {"O125": 1.035}}, {"atom": "Si4", "bonds_angstrom": {"O117": 1.635, "Si11": 2.326, "Si12": 2.332}, "bond_angles_degrees": [101.1, 104.2, 115.6]}], "end": [{"atom": "F238", "bonds_angstrom": {"Si4": 1.637}}, {"atom": "H239", "bonds_angstrom": {"O125": 0.97}}, {"atom": "Si4", "bonds_angstrom": {"O117": 1.622, "F238": 1.637, "Si11": 2.305, "Si12": 2.314}, "bond_angles_degrees": [103.5, 106.5, 108.1, 109.4, 109.5, 119.4]}]}, "near_atoms_in_HSE06_angstrom": {"start": {"H239": [0.09, -0.6, 0.09], "F238": [-1.24, -0.81, 0.25], "O125": [1.12, -0.7, 0.12], "O197": [-0.42, -0.42, -2.2], "Si7": [1.38, -1.29, 1.7], "Hf147": [1.76, -0.78, -1.94], "Hf143": [-1.69, -2.0, -1.43], "O181": [0.32, 2.82, -1.53], "Hf179": [-1.77, 0.98, -2.7], "O134": [-2.98, -0.26, -1.68], "Si4": [-2.07, 1.99, 1.53], "O158": [0.7, -2.69, -1.84], "O204": [2.0, 1.06, -2.69], "Si10": [-0.52, -2.2, 2.76], "O120": [-1.48, -3.49, -0.06], "Si15": [2.24, 0.56, 2.8], "O126": [3.36, 1.64, -0.28], "Si2": [-2.12, -3.27, 1.4], "O202": [-2.42, 2.79, -1.79], "O118": [-3.38, -2.24, 1.19], "Si12": [-0.53, 3.27, 2.73], "Si11": [-3.32, 0.47, 2.79], "O117": [-3.15, 3.13, 1.09], "Si3": [-4.5, -1.1, 1.51], "Hf215": [0.18, -2.65, -4.28], "Si1": [-4.34, 4.24, 1.27], "Si19": [-4.73, 1.88, 4.04]}, "top, those over 0.1 Å from the start": {"H239": [0.0, 0.0, 0.0], "F238": [-0.93, 0.39, -0.01], "O197": [-0.31, -0.58, -2.33], "Si7": [1.34, -1.22, 1.61], "Hf147": [1.83, -0.9, -1.91], "Hf143": [-1.52, -2.15, -1.63], "O181": [0.26, 2.64, -1.61], "Hf179": [-1.63, 0.93, -2.61], "O134": [-2.82, -0.41, -1.67], "Si4": [-2.15, 2.1, 1.62], "O158": [0.75, -2.81, -1.82], "O204": [2.07, 0.96, -2.67], "Si10": [-0.54, -2.08, 2.8], "O120": [-1.33, -3.27, 0.02], "Si2": [-2.11, -3.12, 1.43], "O118": [-3.33, -2.07, 1.16], "Si12": [-0.59, 3.33, 2.79], "Si11": [-3.38, 0.57, 2.83], "O117": [-3.21, 3.24, 1.12], "Si3": [-4.51, -1.0, 1.5], "Hf215": [0.32, -2.67, -4.48], "Si1": [-4.4, 4.35, 1.27], "Si19": [-4.79, 1.97, 4.06]}, "end, those over 0.1 Å from the start": {"H239": [0.31, 0.11, 0.15], "F238": [-1.32, 1.22, 0.48], "O125": [1.02, -0.55, 0.17], "O197": [-0.35, -0.41, -2.06], "Si7": [1.28, -1.21, 1.75], "Hf147": [1.8, -0.86, -1.89], "Hf143": [-1.49, -2.11, -1.62], "O181": [0.28, 2.7, -1.59], "O134": [-2.81, -0.34, -1.61], "Si4": [-2.1, 2.01, 1.69], "O158": [0.78, -2.71, -1.6], "Si10": [-0.58, -2.13, 2.85], "O120": [-1.37, -3.27, 0.01], "Si2": [-2.13, -3.16, 1.43], "O118": [-3.35, -2.1, 1.17], "Si11": [-3.39, 0.51, 2.88], "Hf215": [0.31, -2.67, -4.63]}}, "other_routes_in_r²SCAN": ["Its top lies 0.10 eV over the given one's, and in it F238–H239 doesn't change as named."], "run_times": ["r²SCAN relaxation in our DFT code (237 atoms): 120 s on 16 vCPUs (AMD EPYC).", "r²SCAN single point with a search for lower states in our DFT code, 6 runs (236 to 238 atoms): 243 to 968 s each on 16 vCPUs (AMD EPYC, Intel Xeon).", "sketches of the reaction's routes from a model of springs: 2 s on 2 vCPUs (AMD EPYC).", "searches for saddles and their ends with a learned potential, and not DFT (238 atoms): 98 s on one shared H100.", "r²SCAN single point in our DFT code, 6 runs (238 atoms): 120 to 308 s each on 16 vCPUs (AMD EPYC, AMD EPYC 9755, Intel Xeon, Intel Xeon 6975P-C).", "r²SCAN relaxation of a reaction's end in our DFT code, 14 runs (236 to 238 atoms): 212 to 1,095 s each on 16 vCPUs (AMD EPYC, AMD EPYC 9755, Intel Xeon, Intel Xeon 6975P-C).", "search of the reaction's routes with the learned potential PET-MAD (238 atoms): 613 s on 16 vCPUs (Intel Xeon).", "r²SCAN elastic band in our DFT code, 2 runs (238 atoms): 2,452 to 4,004 s each on 32 vCPUs (Intel Xeon).", "HSE06 relaxation in our DFT code (237 atoms): 712 s on 16 vCPUs (AMD EPYC).", "HSE06 single point with a search for lower states in our DFT code, 2 runs (237 atoms): 1,194 to 2,140 s each on 32 vCPUs (AMD EPYC, Intel Xeon).", "HSE06 relaxation of a reaction's end in our DFT code, 2 runs (238 atoms): 1,501 to 2,800 s each on 32 vCPUs (Intel Xeon).", "HSE06 elastic band in our DFT code (238 atoms): 23,122 s on 60 vCPUs (Intel Xeon).", "HSE06 single point with a search for lower states in our DFT code, 3 runs (238 atoms): 55 to 80 s each on one H100.", "HSE06 relaxation of a reaction's end in our DFT code (236 atoms): 31 s on one H200.", "HSE06 single point with a search for lower states in our DFT code (236 atoms): 48 s on one H200.", "HSE06 relaxation of a reaction's end in our DFT code (237 atoms): 874 s on 16 vCPUs (Intel Xeon).", "HISS single point with a search for lower states in our DFT code, 3 runs (238 atoms): 68 to 91 s each on one H100.", "HISS single point with a search for lower states in our DFT code, 2 runs (237 atoms): 1,365 to 2,281 s each on 32 vCPUs (AMD EPYC, Intel Xeon).", "HISS single point with a search for lower states in our DFT code (236 atoms): 65 s on one H200.", "RPBE single point with a search for lower states in our DFT code, 6 runs (236 to 238 atoms): 136 to 1,085 s each on 16 vCPUs (AMD EPYC, Intel Xeon).", "r²SCAN+rVV10 single point with a search for lower states in our DFT code, 6 runs (236 to 238 atoms): 256 to 725 s each on 16 vCPUs (AMD EPYC, Intel Xeon).", "LC-ωPBE single point with a search for lower states in our DFT code, 4 runs (237 to 238 atoms): 122 to 313 s each on one H100.", "LC-ωPBE single point with a search for lower states in our DFT code, 2 runs (236 to 237 atoms): 134 to 148 s each on one H200."]}